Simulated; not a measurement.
{"formula": "Ta1.5Mo1.5B2", "space_group": "P4/mbm", "property": "random alloy", "of": {"alloy": "(Ta1-xMox)3B2", "x": 0.5}, "method": {"name": "r²SCAN on a special quasirandom cell of 60 atoms, at 0 K and without the entropy of mixing", "program": "The DFT code, and icet 4.0 for the arrangement", "known_error": "We have no test on such alloys, and in our tests on eight alloys of two metals, the mixing energy missed the measured or fitted one by 17 meV per atom on average, and by 48 in Cu–Au."}, "notes": ["Neither end member was found to have moments, and the cell was calculated without spin.", "Ta is spread evenly over 2 kinds of site, though real atoms may prefer one.", "The formation energy is relative to bcc Mo, bcc Ta and α-rhombohedral B."], "values": {"mixing_energy_meV_per_atom": -26.7, "interaction_parameter_eV_per_shared_site": -0.178, "formation_energy_eV_per_atom": -0.597, "density_g_per_cm3": 12.14, "volume_Å3_per_atom": 11.95, "volume_above_vegards_law_percent": 0.0}, "structure": {"cell": {"a": 6.089, "c": 3.223}, "sites": [[{"Ta": 0.5, "Mo": 0.5}, "2a", 0, 0, 0], [{"Ta": 0.5, "Mo": 0.5}, "4h", 0.1755, 0.6755, 0.5], ["B", "4g", 0.3895, 0.8895, 0]], "relaxed_in": "r²SCAN", "starting_structure": "one between the relaxed Ta3B2 and Mo3B2, both begun in the structure of Ta3B2, which is a calculated one from the Materials Project"}, "ground_state": {"method": "r²SCAN", "program": "dft", "energy_above_hull_meV_per_atom": 84}, "notes_on_the_results": {"notes": ["Among measured and predicted phases the hull is of Ta2MoB2 (P4/mbm), MoB (I4_1/amd) and Mo, and lies 111 meV per atom below the end members in this structure, from which the mixing energy is taken.", "The mixing energy takes the end members on the cell's own k-points, and would be −26.7 meV per atom with them on their usual meshes. In our tests on small cells of metals, the k-points left errors of up to 4 meV per atom in the mixing energy.", "The structure is the supercell's average, in Ta3B2's symmetry, and the atoms lie up to 0.04 Å from its sites. A learned potential took the relaxation's first steps, and DFT finished it.", "Another structure of this formula, one from Alexandria in space group Amm2, lies 71 meV per atom below the crystal. That structure has a formation energy of −0.668 eV per atom and 11.9 Å³ per atom, and is listed with 10 atoms in its primitive cell. On its own mesh of k-points, that structure's gap is zero in r²SCAN."]}, "run_times": {"this_property": ["r²SCAN single point, 10 runs (10 atoms): from 6 s (72 k-points, spin-polarised) to 15 s (704 k-points) on 4 vCPUs (AMD EPYC), summing to 1.7 min.", "r²SCAN single point, 3 runs: from 21 s (10 atoms, 840 k-points) to 3.2 min (60 atoms, 140 k-points) on 16 vCPUs (AMD EPYC), summing to 3.9 min.", "r²SCAN relaxation, 2 runs (10 atoms, 5 steps): 9 s (300 k-points) and 14 s (350 k-points) on 4 vCPUs (AMD EPYC).", "r²SCAN relaxation, 2 runs: 8 s (10 atoms, 640 k-points, 6 steps) and 2.9 min (60 atoms, 60 k-points, 5 steps) on 16 vCPUs (AMD EPYC).", "r²SCAN single point with band energies, 2 runs (10 atoms): 6 s (350 k-points, bands at 183 k-points) and 6 s (400 k-points, bands at 198 k-points) on 16 vCPUs (AMD EPYC).", "r²SCAN single point with density of states (10 atoms, 225 k-points, 1,800-point k-mesh for the density of states): 8 s on 4 vCPUs (AMD EPYC).", "r²SCAN+SOC single point with density of states (10 atoms, 225 k-points, 1,800-point k-mesh for the density of states): 15 s on 16 vCPUs (AMD EPYC).", "The learned potential PET-MAD, first guess at the structure, which DFT may not use (10 atoms): 9 s on 4 vCPUs (AMD EPYC).", "The learned potential PET-MAD, relaxations of the shaken end members, with the choice of their supercell (60 atoms): 36 s on 4 vCPUs (AMD EPYC).", "icet and the learned potential PET-MAD, search for a special quasirandom structure, and its relaxation to start DFT from (60 atoms): 39 s on 4 vCPUs (AMD EPYC).", "Together these used 2.2 vCPU-hours.", "Of these, the runs added for a random alloy's supercell (methods run: r²SCAN, a learned potential) used 2.1 vCPU-hours.", "A calculation may also rest on runs that weren't added for it.", "Its runs, timed or not, include those on its pure end members."]}}